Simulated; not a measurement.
{"formula": "MgIn2N2", "space_group": "R-3m", "property": "large polarons", "method": {"name": "r²SCAN, by Fröhlich's model and Feynman's solution of it, from the band masses, the Born charges and the vibrations at Γ", "program": "dft", "known_error": "In our tests on six simple semiconductors and halides, the electrons' coupling lay within 20% of the value that follows from measurements in five (listed by Devreese, arXiv:cond-mat/0004497) and was half of it in CuCl (whose measured phonon we took from memory), and holes, edges of d or f bands and compounds of Pb, Bi or Po weren't tested."}, "notes": ["Spin–orbit coupling is left out. Where an edge is made of the levels of In, other than s levels, it can change that carrier's mass severalfold, and the other values change with the mass.", "Masses are in electron masses, at the polar phonons' energy from each band edge, and α is the Fröhlich coupling. The model leaves out short-range forces, which can trap a carrier whatever its α.", "Here k is in the reciprocal vectors of the cell that is given."], "caution": "Some of these results are doubtful; see the notes after them.", "values": {"electron_frohlich_coupling": 0.286, "electron_polaron_binding_meV": 18, "electron_polaron_mass_m_e": 0.095, "hole_frohlich_coupling": 0.946, "hole_polaron_binding_meV": 61, "hole_polaron_mass_m_e": 0.76, "mean_longitudinal_polar_phonon_meV": 64}, "structure": {"cell": {"a": 3.305, "c": 23.084}, "sites": [["Mg", "3a", 0, 0, 0], ["In", "6c", 0, 0, 0.4391], ["N", "6c", 0, 0, 0.2769]], "relaxed_in": "r²SCAN", "starting_structure": "a calculated one from the Alexandria database"}, "ground_state": {"method": "r²SCAN", "program": "dft", "energy_above_hull_meV_per_atom": 12, "magnetic_order": "none"}, "notes_on_the_results": {"notes": ["ε∞ is 9.01 and ε₀ is 20.3, and 1/ε∞ − 1/ε₀, as a mean over directions, is 0.0622. The longitudinal polar modes that screen most lie at about 66 meV.", "Electrons, at the zone-boundary point k = (0, 0, 1.5): the conductivity mass is 0.090, and α uses ⟨√m⟩² = 0.096. Summed over the polar modes, α is 0.29, and with a mean phonon of 64 meV the length √(ħ/2mω) is 24.9 Å. The polaron is bound by 18.3 meV, and its mass is 0.095.", "Holes, at a point near k = (0.07, 0.07, 1.5): the conductivity mass is 0.56, and α uses ⟨√m⟩² = 0.99. Summed over the polar modes, α is 0.95, and with a mean phonon of 64 meV the length √(ħ/2mω) is 7.7 Å. The polaron is bound by 61.1 meV, and its mass is 0.76. With the band's anisotropy, the coupling is taken to add to the polaron's mass as α = 1.59 would in a round band. By direction and band, the masses run from about 0.19 to 5.8 or more, so one mass stands for them only roughly.", "With so narrow a calculated gap, ε∞ and a light band's mass can be far off, and the polarons' values with them.", "The remaining notes are on the crystal's structure and ground state.", "At its size, the gap in r²SCAN is typically 20 to 40% too narrow, by our tests, and can be under half the real one."]}, "run_times": {"this_property": ["r²SCAN DFPT Γ-point phonons, permittivity and Born charges with their ground state (5 atoms, 675 k-points, further k-points of its own for the field's response): 28 s on 16 vCPUs (AMD EPYC).", "r²SCAN single point with band energies, 5 runs (5 atoms, 121 k-points): from 6 s (bands at 1 k-point) to 15 s (bands at 197 k-points) on 4 vCPUs (AMD EPYC), summing to 44 s.", "Together these used 10 vCPU-minutes."]}}